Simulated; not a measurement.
{"formula": "Rb5GeP3", "space_group": "Pnma", "property": "surface energy and band edges", "of": {"face": "(1 0 1)", "termination": "RbP, with 2 Rb at 0.95 Å beneath it as cut"}, "method": {"name": "r²SCAN+rVV10 on a slab, with HSE06 for the band edges that are marked so", "program": "dft", "known_error": "In our tests on ten faces, ionisation energies were on average 0.4 eV off in HSE06 and 0.8 in r²SCAN, and up to 1.1 and 1.7 too low (MgO), and seven faces' affinities 0.3 and 0.4 eV off on average, and up to 0.9 and 1.2; the surface energy is untested."}, "notes": ["The band edges are the crystal's own, and leave out the face's states in the gap.", "The cut parts a slightly buckled plane of atoms, and a face that ends in the whole plane can have very different values.", "The cut breaks 14.1 Rb–P (3.36 to 3.82 Å) bonds per nm², besides 10.6 Rb–Rb (3.45 to 4.08 Å) and 3.5 Rb–P (3.97 to 4.02 Å) contacts, for the two new faces together.", "The slab is bare and stoichiometric. A learned potential (PET-OMat) chose its cut and starting positions, from which r²SCAN+rVV10 relaxed it, with its middle held. A reconstruction may have been missed."], "caution": "Some of these results are doubtful; see the notes after them.", "structure": {"cell": {"a": 13.851, "b": 5.534, "c": 15.164}, "sites": [["Rb", "4c", 0.0539, 0.25, 0.1529], ["Rb", "4c", 0.066, 0.25, 0.4459], ["Rb", "4c", 0.1167, 0.25, 0.6828], ["Rb", "4c", 0.2807, 0.25, 0.287], ["Rb", "4c", 0.3553, 0.25, 0.5455], ["Ge", "4c", 0.2614, 0.25, 0.9261], ["P", "4c", 0.1, 0.25, 0.9057], ["P", "4c", 0.3135, 0.25, 0.0672], ["P", "4c", 0.3665, 0.25, 0.8107]], "relaxed_in": "r²SCAN+rVV10", "starting_structure": "a measured one from the Crystallography Open Database", "slab": {"atoms": 108, "thickness_A": 30.7, "surface_cell": {"a": 5.53, "b": 20.54, "gamma": 90.0}}}, "values": {"surface_energy_J_per_m2": 0.35, "ionisation_energy_eV": 2.64, "electron_affinity_eV": 1.66, "ionisation_energy_hse06_eV": 2.89, "electron_affinity_hse06_eV": 1.43, "gap_at_face_eV": 0.73, "filled_surface_states_above_valence_top_eV": 0.24, "tensile_surface_stress_averaged_over_directions_N_per_m": 0.4, "outer_atoms_move_out_from_slab_middle_A": {"P": -0.23, "Rb": 0.57}}, "ground_state": {"method": "r²SCAN+rVV10", "program": "dft", "energy_above_hull_meV_per_atom": 0, "magnetic_order": "none"}, "notes_on_the_results": {"notes": ["Relaxing moves Rb atoms by up to 1.0 Å, so the values are of a face that has rearranged, and may no longer end as it was cut.", "The remaining notes are on the crystal's structure and ground state.", "At its size, the gap in r²SCAN+rVV10 is typically 20 to 40% too narrow, by our tests, and can be under half the real one."]}, "run_times": {"this_property": ["The learned potential PET-OMat, first guess at the structure, which DFT may not use (36 atoms): 15 s on 4 vCPUs (AMD EPYC).", "The learned potential PET-OMat, screening and relaxations of candidate slabs, 4 runs: from 94 s (at most 128 atoms, 1 face) to 11 min (at most 128 atoms, 12 faces) on 16 vCPUs (AMD EPYC), summing to 22 min.", "r²SCAN+rVV10 relaxation in a fixed cell, 8 runs (cell with vacuum): from 30 s (36 atoms, 6 k-points, 7 steps) to 2.3 min (108 atoms, 8 k-points, 5 steps) on 16 vCPUs, summing to 9.9 min.", "r²SCAN+rVV10 single point, 15 runs: from 12 s (36 atoms, 6 k-points, cell with vacuum) to 1.9 min (72 atoms, 18 k-points, cell with vacuum) on 16 vCPUs, summing to 11 min.", "r²SCAN+rVV10 single point (36 atoms, 3 k-points, cell with vacuum): 32 s on 4 vCPUs (Intel Xeon).", "r²SCAN+rVV10 single point with band energies, 5 runs: from 16 s (36 atoms, 12 k-points, bands at 1 k-point) to 2.9 min (108 atoms, 12 k-points, bands at 13 k-points, cell with vacuum) on 16 vCPUs, summing to 8.3 min.", "r²SCAN+rVV10 single point with band energies (36 atoms, 6 k-points, bands at 1 k-point): 41 s on 4 vCPUs (Intel Xeon).", "HSE06 single point with band energies (36 atoms, 4 k-points, bands at 2 k-points): 46 s on 32 vCPUs (Intel Xeon).", "HSE06 single point, 4 runs (cell with vacuum): from 43 s (36 atoms, 3 k-points) to 2.4 min (72 atoms, 3 k-points) on 16 vCPUs, summing to 6.7 min.", "Together these used 16 vCPU-hours.", "These runs were for 4 cuts of its faces together."]}}